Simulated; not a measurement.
{"formula": "KInSe2", "space_group": "C2/c", "property": "the band gap in LAK, TASK, mTASK or HLE17, semilocal stand-ins for a hybrid", "method": {"name": "a meta-GGA made for gaps, starting from the crystal as relaxed in r²SCAN+rVV10", "program": "VASP 6.6.1", "settings": {"functional": "TASK"}, "run_in": "TASK", "in_general": "Each meta-GGA is self-consistent on the ground state's structure and magnetic order, without spin–orbit coupling. Against measured gaps, our mean signed errors for s–p semiconductors and for insulators over 4.5 eV were: TASK +0.1 and −0.5 eV, mTASK +0.4 and +0.5, LAK −0.2 and −2.4, HLE17 −0.3 and −1.7, and r²SCAN −0.6 and −2.5. All were low for oxides with empty d shells, and TASK averaged −0.7 in oxides and fluorides. VASP gives the levels, and our own scripts find the band edges. Any check in GPAW calls Libxc through a wrapper of our own for LAK and HLE17, and makes some of its PAW files afresh."}, "structure": {"cell": {"a": 11.438, "b": 11.441, "c": 15.463, "beta": 98.7}, "sites": [["K", "8f", 0.0174, 0.1684, 0.3853], ["K", "8f", 0.232, 0.416, 0.1218], ["In", "8f", 0.1019, 0.1977, 0.6515], ["In", "8f", 0.146, 0.4461, 0.8425], ["Se", "4e", 0, 0.4131, 0.25], ["Se", "4e", 0, 0.9402, 0.25], ["Se", "8f", 0.0587, 0.3107, 0.9495], ["Se", "8f", 0.1989, 0.0599, 0.5505], ["Se", "8f", 0.238, 0.1737, 0.2596]], "relaxed_in": "r²SCAN+rVV10", "starting_structure": "a measured one from the Crystallography Open Database"}, "values": {"band_gap_in_TASK_in_eV": 3.07, "excess_of_the_least_direct_gap_over_the_band_gap_in_TASK_in_eV": 0}, "notes_on_the_results": {"notes": ["Band gap in TASK, by VASP, on the structure that r²SCAN+rVV10 gave: 3.07 eV, direct, at Γ.", "Band gap in r²SCAN+rVV10 itself, by our DFT code in the ground state: 2.06 eV, direct, at Γ."]}, "run_times": {"this_calculation": ["VASP, TASK ground state and band-edge search (32 atoms, 12 k-points): 56 min on 16 vCPUs (AMD EPYC)."]}}